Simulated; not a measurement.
{"formula": "CaY4Al5", "space_group": "P4/mmm", "property": "Bader charges", "method": {"name": "r²SCAN, with Bader's analysis of the density", "program": "our DFT code", "known_error": "In our tests on over 100 crystals, our DFT code's and VASP's mean charges of an element differed by 0.01 e in the median, and by about 0.3 e at most, in perchlorates, where our DFT code's match a calculation with all the electrons."}, "notes": ["A Bader charge is not an oxidation state: in a salt it's usually smaller, and in an alloy it also counts how the atoms share the space.", "Our own script averages the atoms' charges, and gives any maximum of the density on a bond between two like atoms of a non-metal or metalloid to those atoms.", "Electrons between the atoms, as in an electride, count as an atom's unless the density has a maximum there."], "structure": {"cell": {"a": 3.615, "c": 18.189}, "sites": [["Ca", "1a", 0, 0, 0], ["Y", "2g", 0, 0, 0.2031], ["Y", "2g", 0, 0, 0.4014], ["Al", "1d", 0.5, 0.5, 0.5], ["Al", "2h", 0.5, 0.5, 0.1049], ["Al", "2h", 0.5, 0.5, 0.3025]], "relaxed_in": "r²SCAN", "starting_structure": "a calculated one from the Alexandria database"}, "values": {"mean_charges_e": {"Ca": 1.25, "Y": 1.35, "Al": -1.33}, "mean_basin_volumes_Å3": {"Ca": 14.8, "Y": 17.8, "Al": 30.4}}, "ground_state": {"method": "r²SCAN", "program": "our DFT code", "energy_above_hull_meV_per_atom": 73, "magnetic_order": "none"}, "run_times": {"this_property": ["Our DFT code, r²SCAN single point with Bader charges (10 atoms, 392 k-points): 19 s on 4 vCPUs (AMD EPYC)."]}}